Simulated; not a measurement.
{"formula": "Na2ZnSn2S6", "space_group": "Fdd2", "property": "relaxed structure and ground state", "method": {"name": "PBE+D3", "program": "dft", "in_general": "The crystal is relaxed with density functional theory in a plane-wave PAW code, using PBE+D3, with spin. That is PBE, a GGA functional, with the D3(BJ) correction for dispersion forces. DFT starts from a learned potential's guess (PET-MAD or PET-OMat) where that lies near the starting structure, and from the starting structure too where the guess goes far. A few collinear magnetic orders are tried wherever a moment survives, and the relaxation keeps the starting symmetry unless such an order lowers it. All this is at 0 K, for perfectly ordered crystals, without zero-point energy, spin–orbit coupling or a Hubbard U."}, "structure": {"cell": {"a": 12.975, "b": 23.377, "c": 7.199}, "sites": [["Na", "16b", 0.0806, 0.202, 0], ["Zn", "8a", 0, 0, 0.2318], ["Sn", "16b", 0.1224, 0.1108, 0.5105], ["S", "16b", 0.0344, 0.4199, 0.5477], ["S", "16b", 0.0554, 0.3621, 0.0768], ["S", "16b", 0.1033, 0.2636, 0.6684]], "relaxed_in": "PBE+D3", "starting_structure": "a measured one from the Crystallography Open Database", "before_relaxation": {"space_group": "Fdd2", "cell": {"a": 12.951, "b": 23.58, "c": 7.285}, "sites": [["Na", "16b", 0.0803, 0.2028, 0], ["Zn", "8a", 0, 0, 0.2381], ["Sn", "16b", 0.1234, 0.1115, 0.511], ["S", "16b", 0.0374, 0.4209, 0.5546], ["S", "16b", 0.0545, 0.364, 0.0696], ["S", "16b", 0.1035, 0.266, 0.6728]]}}, "values": {"volume_Å3_per_atom": 24.81, "density_g_per_cm3": 3.29, "formation_energy_eV_per_atom": -0.735, "band_gap_eV": 1.74, "least_direct_gap_eV": 1.74, "magnetic_order": "none"}, "measured": ["Measured at an unlisted temperature: a = 12.951 Å, b = 23.580 Å and c = 7.285 Å (Yohannan and Vidyasagar, Journal of Solid State Chemistry, 2016; COD 1561496). The relaxed volume is 1.9% smaller. In the measured cell, the relaxed fractional coordinates put every atom within 0.08 Å of its measured place."], "notes_on_the_results": {"notes": ["Relaxed Na₂ZnSn₂S₆: space group Fdd2, 22 atoms in the primitive cell, 24.81 Å³ per atom, 3.29 g/cm³", "Neighbours: Na has 5 S (4 at 2.79 to 2.87 and 1 at 3.24 Å) [2 more S at 3.80 to 3.83 Å]. Zn has 4 S (2 at 2.34 and 2 at 2.35 Å) [ZnS₄ tetrahedron]. Sn has 4 S (2 at 2.39, 1 at 2.44 and 1 at 2.46 Å) [SnS₄ tetrahedron, angles 100 to 117°]. S1 has 1 Zn at 2.34 Å, 1 Sn at 2.39 Å (Zn–S–Sn 101°) and 2 Na at 2.87 and 3.24 Å. S2 has 2 Sn at 2.44 and 2.46 Å (101° apart) and 1 Na at 2.86 Å. S3 has 1 Zn at 2.35 Å, 1 Sn at 2.39 Å (Zn–S–Sn 100°) and 2 Na at 2.79 and 2.80 Å. The shortest Na–Sn distance is 3.60 Å, Zn–Sn 3.64 Å and Sn–Sn 3.77 Å.", "Formation energy: −0.735 eV per atom, from bcc Na (space group Im-3m), hcp Zn (space group P6_3/mmc), white Sn (space group I4_1/amd; PBE+D3 puts this form 49 meV per atom lower than grey Sn) and orthorhombic S₈ (space group Fddd).", "Magnetism: no moments survive from a start with parallel spins.", "Band gap (PBE+D3): 1.74 eV, direct, at Γ."]}, "run_times": {"this_calculation": ["PBE+D3 single point, 2 runs (22 atoms): 20 s (20 k-points, spin-polarised) and 21 s (81 k-points) on 4 vCPUs (AMD EPYC).", "PBE+D3 relaxation (22 atoms, 20 k-points, 8 steps): 28 s on 4 vCPUs (AMD EPYC).", "PBE+D3 single point with band energies, 2 runs (22 atoms, 20 k-points): 11 s (bands at 4 k-points) and 22 s (bands at 27 k-points) on 4 vCPUs (AMD EPYC).", "s-dftd3, D3 dispersion energies at several volumes (22 atoms): 1 s on 4 vCPUs (AMD EPYC).", "Together these used 6.9 vCPU-minutes."]}}